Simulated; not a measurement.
{"formula": "Cs3Ag2InF9", "space_group": "P-3m1", "property": "orbital make-up of the electronic states", "method": {"name": "r²SCAN, with Löwdin's projections of the states", "program": "our DFT code", "known_error": "In our tests on 61 crystals, our DFT code and VASP agreed within 0.05 eV on a centre and 1 point on a share nine times in ten, but another choice of orbitals often changes a share by 10 to 60% of itself, and typically moves a centre by 0.1 eV, or by 0.3 for an early metal's d and 0.7 for a metal's p."}, "notes": ["Our DFT code projects the states on free atoms' orbitals, made orthogonal by Löwdin's method, and our own script averages over energy, so counts and shares are approximate.", "A shell's centre is the mean energy of the middle 80% of its filled states, over all its element's atoms, and its marks are the means around their 10% and 90% points. Its count includes its share of the bonds, so a formally empty shell has one too.", "What a shell has below the lowest energy that is counted, as in the 2s bands of N, O and F, is left out, so its count can be short.", "Energies are from the Fermi level, and states are counted down to −12 eV, or −17 for Cs 5p and In 5s. A shell may have gaps between its marks, so its centre is a mean and needn't be a level. Weight in a distant band can pull a mark far out, and the centre too.", "Densities of states are of both spins, and are converged to about 5%, except beside narrow peaks and in dips. Those at the Fermi level are averaged over about 0.1 eV, so beside a steep edge they take in its tail.", "The empty d shell of Cs isn't projected on, though those of Ca, Sr and Ba are. So the other atoms' figures take in part of that weight, and can read up to about a fifth higher than they would beside one of those three.", "The rest of the states lies in shells that aren't named, such as most elements' outer s, or in no orbital, as between the atoms. Most metals' empty p shells aren't projected on, so their neighbours' counts and shares take in part of that weight.", "These states are calculated without spin–orbit coupling, which would split Cs 5p and In 5p.", "The remaining notes are on the crystal's structure and ground state.", "Without a U, r²SCAN can turn an insulating oxide or halide with moments into a metal.", "r²SCAN can give a metal moments that are too large, or that the real one lacks, and can choose the wrong order."], "caution": "The crystal's structure or ground state is in some doubt; see the notes after the results.", "values": {"filled_shells": {"Cs 5p": {"electrons_per_atom": 5.9, "centre_eV": -6.9, "lower_mark_eV": -7.2, "upper_mark_eV": -5.4}, "Ag 4d": {"electrons_per_atom": 9.6, "centre_eV": -2.21, "lower_mark_eV": -4.4, "upper_mark_eV": -0.9}, "In 5s": {"electrons_per_atom": 0.4, "centre_eV": -6.79, "lower_mark_eV": -6.9, "upper_mark_eV": -4.7}, "In 5p": {"electrons_per_atom": 0.6, "centre_eV": -5.45, "lower_mark_eV": -7.1, "upper_mark_eV": -3.4}, "F 2p": {"electrons_per_atom": 5.7, "centre_eV": -3.78, "lower_mark_eV": -5.6, "upper_mark_eV": -2.4}}, "states_at_the_fermi_level_per_eV_per_atom": 0.18, "mean_states_per_eV_per_atom_in_ranges_from_the_fermi_level": {"−1.5 to 0 eV": 0.24, "−0.3 to 0 eV": 0.09, "0 to 0.3 eV": 0.22, "0 to 1.5 eV": 0.044}, "shares_at_the_fermi_level_percent": {"Ag 4d": 62, "F 2p": 36, "the rest": 2}, "states_at_the_fermi_level_per_eV_per_atom_of_its_element": {"Ag 4d": 0.83, "In 5s": 0.01, "In 5p": 0.011, "F 2p": 0.11}}, "structure": {"cell": {"a": 6.334, "c": 7.808}, "sites": [["Cs", "1a", 0, 0, 0], ["Cs", "2d", "1/3", "2/3", 0.3177], ["Ag", "2d", "1/3", "2/3", 0.8331], ["In", "1b", 0, 0, 0.5], ["F", "3e", 0.5, 0, 0], ["F", "6i", 0.156, 0.844, 0.6532]], "relaxed_in": "r²SCAN", "starting_structure": "a calculated one from the Alexandria database"}, "ground_state": {"method": "r²SCAN", "program": "our DFT code", "energy_above_hull_meV_per_atom": 14, "magnetic_order": "ferromagnetic", "kind_of_order_is_decided_in_this_method": false}, "notes_on_the_results": {"notes": ["Within 1.5 eV of the Fermi level the density of states, per eV and atom and averaged over about 0.1 eV, is highest (0.54) at the lower end of that range. Within 1.5 eV of the Fermi level it is lowest (0.000) at +1.45 eV.", "The remaining notes are on the crystal's structure and ground state.", "The magnetic order is undecided, since the lowest states are too close to rank with confidence.", "The Ag ions lie on a symmetry axis and, by a rough count from the net moment, may have their d level partly filled, and no run started from a Jahn–Teller distortion that alternates from ion to ion. So r²SCAN could have missed a gap that needs such a distortion, or an order of the orbitals or charges.", "The ground state's Fermi level lies about 0.2 eV below a gap of about 2.5 eV, with 1 hole between them for every 15 atoms."]}, "run_times": {"this_property": ["Our DFT code, r²SCAN single point with density of states (15 atoms, 245 k-points, 1,296-point k-mesh for the density of states, spin-polarised): 74 s on 16 vCPUs (Intel Xeon)."]}}